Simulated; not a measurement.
{"formula": "Sr2MgGa7", "space_group": "P-4m2", "property": "surface energy and work function", "of": {"face": "(1 1 2)", "termination": "2 Ga, with Sr2MgGa3 at 0.62 Å beneath it as cut"}, "method": {"name": "r²SCAN on a slab", "program": "dft", "known_error": "In our r²SCAN tests, work functions were 0.2 eV too low on average and up to 0.7 (37 faces of 16 crystals), and five elements' mean surface energies within 21% of measurement; compounds' are untested."}, "notes": ["The surface stress is rough: in our test on one face of a metal, it went from 0.8 to 1.9 N/m with the mesh and the thickness.", "The cut breaks 17.7 Sr–Ga (3.34 to 3.62 Å), 10.1 Ga–Ga (2.63 to 3.12 Å), 5.1 Mg–Ga (2.70 to 3.12 Å) and 2.5 Sr–Mg (3.62 Å) bonds per nm², for the two new faces together.", "The slab is bare and stoichiometric. A learned potential (PET-OMat) chose its cut and starting positions, from which r²SCAN relaxed it. A reconstruction may have been missed, and no other thickness was tried."], "values": {"surface_energy_J_per_m2": 0.76, "work_function_eV": 3.78, "tensile_surface_stress_averaged_over_directions_N_per_m": 1.4, "outer_atoms_move_out_from_slab_middle_A": {"Ga": {"least": -0.2, "greatest": -0.06}}}, "structure": {"cell": {"a": 4.408, "c": 11.026}, "sites": [["Sr", "2g", 0, 0.5, 0.2605], ["Mg", "1a", 0, 0, 0], ["Ga", "1b", 0.5, 0.5, 0], ["Ga", "1c", 0.5, 0.5, 0.5], ["Ga", "1d", 0, 0, 0.5], ["Ga", "2g", 0, 0.5, 0.6302], ["Ga", "2g", 0, 0.5, 0.8587]], "relaxed_in": "r²SCAN", "starting_structure": "a calculated one from the Alexandria database", "slab": {"atoms": 40, "thickness_A": 10.9, "surface_cell": {"a": 6.23, "b": 12.67, "gamma": 90.0}}}, "ground_state": {"method": "r²SCAN", "program": "dft", "energy_above_hull_meV_per_atom": 0, "magnetic_order": "none"}, "run_times": {"this_property": ["The learned potential PET-OMat, first guess at the structure, which DFT may not use (10 atoms): 8 s on 4 vCPUs (AMD EPYC).", "The learned potential PET-OMat, screening and relaxations of candidate slabs, 3 runs (at most 112 atoms): from 27 s (1 face) to 4.8 min (13 faces) on 16 vCPUs (AMD EPYC), summing to 5.8 min.", "r²SCAN relaxation in a fixed cell, 4 runs (cell with vacuum): from 19 s (10 atoms, 81 k-points, 6 steps) to 67 s (40 atoms, 18 k-points, 5 steps) on 16 vCPUs (AMD EPYC), summing to 2.9 min.", "r²SCAN single point, 7 runs: from 15 s (10 atoms, 1,014 k-points) to 73 s (40 atoms, 45 k-points, cell with vacuum) on 16 vCPUs, summing to 4.0 min.", "r²SCAN single point (10 atoms, 169 k-points, cell with vacuum): 80 s on 4 vCPUs (Intel Xeon).", "Together these used 3.5 vCPU-hours.", "These runs were for 4 cuts of its faces together."]}}